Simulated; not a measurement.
{"formula": "Na2HTeSO5F3", "space_group": "P2_1/c", "property": "electric field gradients and quadrupole couplings", "method": {"name": "r²SCAN", "program": "dft", "known_error": "In our tests on 74 crystals, 83 quadrupole couplings of various elements lay typically 10% from the measured ones, and within 25% four times in five, though small ones can be far off."}, "notes": ["The gradients are for atoms at rest. Vzz is the tensor's principal value of largest size. A coupling is the size of eQVzz/h, for the isotope's tabulated quadrupole moment Q (Stone, IAEA, INDC(NDS)-0833, 2021). A site's number counts its element's sites in the structure's order.", "Spin–orbit coupling is left out, which can move the gradients at and beside Te. In our tests it moved some heavy elements' by next to nothing, and Bi's in Bi₂Se₃ by over half.", "Our tests had no ²H. Where water or a CH₃, NH₃ or NH₄ group turns, a measured coupling is an average, and can be far smaller.", "The remaining notes are on the crystal's structure and ground state.", "The gap in r²SCAN is typically 20 to 30% too narrow, by our tests."], "caution": "Some of these results are doubtful; see the notes after them.", "values": {"sites": {"Na1": {"Vzz_1e21_V_per_m2": -0.65, "asymmetry": 0.65, "Vzz_axis": "towards a neighbouring O", "isotope": "23Na", "quadrupole_coupling_size_MHz": 1.65, "highest_NQR_line_MHz": 0.878}, "Na2": {"Vzz_1e21_V_per_m2": 0.8, "asymmetry": 0.2, "Vzz_axis": "at 89° to its shortest bond (to O)", "isotope": "23Na", "quadrupole_coupling_size_MHz": 2.02, "highest_NQR_line_MHz": 1.02}, "H": {"Vzz_1e21_V_per_m2": 3.04, "asymmetry": 0.09, "isotope": "2H", "quadrupole_coupling_size_MHz": 0.21, "highest_NQR_line_MHz": 0.162}, "Te": {"Vzz_1e21_V_per_m2": -51.8, "asymmetry": 0.05}, "S": {"Vzz_1e21_V_per_m2": 3.56, "asymmetry": 0.06, "isotope": "33S", "quadrupole_coupling_size_MHz": 5.97, "highest_NQR_line_MHz": 2.99}, "O1": {"Vzz_1e21_V_per_m2": 13.4, "asymmetry": 0.15, "isotope": "17O", "quadrupole_coupling_size_MHz": 8.3, "highest_NQR_line_MHz": 2.48}, "O2": {"Vzz_1e21_V_per_m2": 13.2, "asymmetry": 0.1, "isotope": "17O", "quadrupole_coupling_size_MHz": 8.19, "highest_NQR_line_MHz": 2.45}, "O3": {"Vzz_1e21_V_per_m2": 13.4, "asymmetry": 0.07, "isotope": "17O", "quadrupole_coupling_size_MHz": 8.31, "highest_NQR_line_MHz": 2.49}, "O4": {"Vzz_1e21_V_per_m2": 14.1, "asymmetry": 0.4, "isotope": "17O", "quadrupole_coupling_size_MHz": 8.7, "highest_NQR_line_MHz": 2.53}, "O5": {"Vzz_1e21_V_per_m2": 11.9, "asymmetry": 0.98, "isotope": "17O", "quadrupole_coupling_size_MHz": 7.4, "highest_NQR_line_MHz": 1.96}, "F1": {"Vzz_1e21_V_per_m2": 13.4, "asymmetry": 0.13}, "F2": {"Vzz_1e21_V_per_m2": 11.8, "asymmetry": 0.36}, "F3": {"Vzz_1e21_V_per_m2": 13.5, "asymmetry": 0.1}}}, "structure": {"cell": {"a": 8.102, "b": 7.584, "c": 10.657, "beta": 88.85}, "sites": [["Na", "4e", 0.0722, -0.018, 0.2468], ["Na", "4e", 0.268, 0.7036, 0.0275], ["H", "4e", 0.4398, 0.13, 0.0764], ["Te", "4e", 0.3994, 0.0583, 0.786], ["S", "4e", 0.1339, 0.2387, 0.4957], ["O", "4e", -0.0071, 0.1906, 0.9277], ["O", "4e", 0.1046, 0.2631, 0.1322], ["O", "4e", 0.1799, 0.0642, 0.4468], ["O", "4e", 0.2801, 0.1344, 0.9742], ["O", "4e", 0.4506, 0.644, 0.3853], ["F", "4e", 0.199, 0.5826, 0.258], ["F", "4e", 0.3554, 0.6, 0.6831], ["F", "4e", 0.477, 0.5644, 0.1351]], "relaxed_in": "r²SCAN", "starting_structure": "a calculated one from the Materials Project"}, "ground_state": {"method": "r²SCAN", "program": "dft", "energy_above_hull_meV_per_atom": 4, "magnetic_order": "none"}, "notes_on_the_results": {"notes": ["Where the asymmetry is near 1, Vzz's sign and axis say little."]}, "run_times": {"this_property": ["r²SCAN single point with electric field gradients (52 atoms, 75 k-points): 26 s on 16 vCPUs (AMD EPYC)."]}}